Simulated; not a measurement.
{"step": "Si–H → bare Si + H in a nearby bond, in a cell of charge +1", "site": "a dangling bond on Si, backed by three Si (a centre of the Pb family)", "place": "0.9 Å into the Si from interface 1, Si(001) under Si₄O₅N₂", "stack": "Si₄O₅N₂ on Si(001)", "series": ["H that leaves one passivated site, to end in a nearby bond (at H119, a dangling bond on Si, backed by three Si (a centre of the Pb family)) in a stack of Si₄O₅N₂ on Si(001), by the charge", "the step X–H → bare X + H in a nearby bond, in a cell of charge +1 (X is the site's own atom), at the dangling bonds in a stack of Si₄O₅N₂ on Si(001)"], "model": "The clean cell has 236 atoms and is 11.5 × 11.5 Å in the plane. It repeats 18 Å of Si and 11 Å of amorphous Si₄O₅N₂, with no vacuum. In the plane the Si has r²SCAN's lattice constant (a = 5.444 Å). The film is one small, fully bonded network of about 2.4 g/cm³, which stands in for the glass. The channel's atoms with one, two and three bonds to O or N number 4, 4 and 1 at interface 1, and 4, 5 and 3 at interface 2. The cell is one of 48 networks that were annealed by switching bonds under a model of springs, with six H atoms on chosen sorts of site. The learned potential PET-MAD relaxed the lowest, and r²SCAN chose among eight for a low energy, a clean gap, a small field in the channel and a usual density. The cell was aged until 47 anneals and pushes with PET-MAD proposed nothing that r²SCAN put 0.01 eV lower. r²SCAN then relaxed its atoms and its period. A real interface has many local structures, and this is only one.", "method": "Plane-wave PAW DFT in our DFT code, with waves that fade out about a cutoff of 510 eV and end at 561, the one k-point (¼, ¼, ¼) and 0.01 eV of Gaussian smearing. A model of springs sketched routes for this step, with its possible partners and the sides from which they meet. A learned potential followed those, and proposed 4 routes. The meta-GGA r²SCAN took a single point at each one's top, and relaxed the ends of each, with all atoms free in a fixed lattice. It ran a climbing-image nudged elastic band of five inner images on 3 of them, and the one with about the lowest top is given, with a preference for the named bonds and for low ends. The screened hybrid HSE06 then relaxed that route's ends and band again. The values in the double range-separated hybrid HISS are single points on HSE06's structures. A charge's periodic images are removed by this study's own solution of Komsa and Pasquarello's model for layered dielectrics. A band edge is the bulk's in the same functional, lined up by the potential in its layer. Every functional's start, top and end were solved with a search for lower electronic states. This is one step at one site of one model, and another mechanism can be lower. The energies have no vibrations, tunnelling or temperature.", "known_errors": "Against 10 measured activation energies of H₂'s reaction with dangling bonds and of the H's loss, with zero-point terms, HSE06 was 0.35 eV off on average (16% of their size). That missed our marks, but beat predicting no change between like cases. The others' mean misses were: HISS 0.36 eV (17%), r²SCAN 0.39 eV (18%). At the Si and Ge of a channel, its barriers counted from H₂ in the gas were on average 0.33 eV too low (21%), and its energies to free an H atom 0.48 eV too high (18%). Some of the measured barriers count from H₂ dissolved in the oxide, which could move that first error by 0.1 eV (6%) either way. Those are all in Si, SiGe, SiC or SiO₂, and no other material's, passivant's or step's energy was checked. In 162 cases drawn at random, a wider search from another seed found a top over 0.1 eV lower in r²SCAN for 11, by up to 1.05 eV (65% of its barrier). In 124 cases, VASP's r²SCAN barrier on the same structures differed by 0.01 eV on average (0.9%).", "notes": ["In r²SCAN another route's end, with the products placed otherwise, lies 0.16 eV under this one's, so the barrier from there is that much higher.", "In HSE06, HISS and r²SCAN the start has a hole in the stack's own bands, or on atoms further from the site. Its energy then may depend on this thin cell, so no barrier or reaction energy uses it."], "conventions": "The reaction energy is the end's less the start's. Each is this route's own local minimum, with the reactants or the products side by side, and their lowest form can lie well under it. Atoms keep their numbers in the clean stack, but for added ones and the site's own H, which follow those, and z runs across the layers. Each near atom is given in one periodic image, so a bond may cross the cell's edge. An IAO charge is an atom's charge in our DFT code's intrinsic atomic orbitals. This thin cell's gap is wider than the bulk's, so it can hold a carrier on atoms that it would leave in a thick layer.", "bonds_in_HSE06": {"broken": ["Si93–Si103", "Si112–H237"], "formed": ["Si93–H237", "Si103–H237"]}, "reverse_barrier_eV": {"HSE06": 0.43, "HISS": 0.54, "r²SCAN": 0.42}, "eV over the neutral passivated site alone and a hole at the valence edge of Si": {"top": {"HSE06": 2.1, "HISS": 2.07, "r²SCAN": 2.22}, "end": {"HSE06": 1.67, "HISS": 1.53, "r²SCAN": 1.8}}, "paths": {"HSE06": {"distance_along_it_angstrom": [0.0, 0.66, 1.41, 2.04, 2.54, 3.12, 3.72], "uncorrected_energy_eV": [0.0, 0.26, 1.21, 1.81, 1.61, 1.44, 1.38], "lengths_angstrom": {"Si93–Si103": [2.38, 2.4, 2.46, 2.7, 3.01, 3.21, 3.14], "Si93–H237": [3.2, 2.73, 2.3, 1.83, 1.64, 1.61, 1.63], "Si103–H237": [2.96, 2.54, 1.89, 1.62, 1.61, 1.6, 1.61], "Si112–H237": [1.5, 1.5, 1.57, 2.08, 2.52, 2.89, 3.16]}}, "r²SCAN": {"distance_along_it_angstrom": [0.0, 0.69, 1.41, 2.05, 2.54, 3.15, 3.65], "uncorrected_energy_eV": [0.0, 0.27, 1.2, 1.9, 1.72, 1.54, 1.49], "lengths_angstrom": {"Si93–Si103": [2.38, 2.4, 2.46, 2.72, 3.02, 3.22, 3.16], "Si93–H237": [3.22, 2.72, 2.26, 1.82, 1.65, 1.62, 1.63], "Si103–H237": [2.96, 2.53, 1.91, 1.62, 1.61, 1.6, 1.61], "Si112–H237": [1.5, 1.5, 1.57, 2.1, 2.52, 2.9, 3.14]}}}, "hydrogen's_vibrations_in_r²SCAN": {"moving_atoms_with_all_others_held": ["H237"], "harmonic_modes_per_cm": {"start": [598, 688, 2099], "top": ["492i", 521, 1535], "end": [446, 661, 1848]}, "zero_point_energy_to_add_eV": {"barrier": {"H": -0.082, "D": -0.058}, "reverse_barrier": {"H": -0.056, "D": -0.039}, "reaction_energy": {"H": -0.027, "D": -0.019}}}, "rates": {"about": "Estimates as (kT/h) exp(−barrier/kT), with any zero-point term above, and with no entropy or tunnelling. They are for atoms that already lie as at that end, so the supply of a reactant isn't in them. A barrier under 0.15 eV has none, nor has a path with no top between its ends, or an end that is held or that lies over a dip. The isotope ratio is from the harmonic partition functions of the modes above. An error of 0.1 eV is a factor of 18 at 125 °C, and of 6 at 400 °C.", "reverse at 125 °C": {"log10_per_second": {"HSE06": 8.2, "HISS": 6.8, "r²SCAN": 8.3}, "spread_in_decades": 1.5, "rate_over_that_with_D_for_every_moving_H": 1.8}, "reverse at 400 °C": {"log10_per_second": {"HSE06": 10.3, "HISS": 9.5, "r²SCAN": 10.4}, "spread_in_decades": 0.9, "rate_over_that_with_D_for_every_moving_H": 1.6}}, "electrons_in_HSE06": {"gap of Si, eV": 1.13, "start": {"iao_charges": {"H237": -0.1, "Si112": -0.01, "Si93": 0.01, "Si103": -0.09}, "hirshfeld_spins": {"Si10": 0.02, "Si12": 0.02, "Si30": 0.02, "Si4": 0.02}}, "top": {"iao_charges": {"H237": 0.03, "Si112": -0.07, "Si93": 0.06, "Si103": 0.03}, "hirshfeld_spins": {"Si112": 0.48}, "localised orbitals over the valence edge of Si": [{"eV": -0.83, "spin": "up", "filling": 1.0, "largest_shares": {"Si112": 0.18, "H237": 0.04, "Si93": 0.03}}, {"eV": 0.49, "spin": "down", "filling": 0.0, "largest_shares": {"Si112": 0.29, "H237": 0.1, "Si93": 0.09, "Si103": 0.06}}]}, "end": {"iao_charges": {"H237": -0.12, "Si112": -0.11, "Si93": 0.21, "Si103": 0.11}, "hirshfeld_spins": {"Si112": 0.56}, "localised orbitals over the valence edge of Si": [{"eV": 0.64, "spin": "down", "filling": 0.0, "largest_shares": {"Si112": 0.38, "Si103": 0.12}}]}}, "ends_in_HSE06": {"start": [{"atom": "H237", "bonds_angstrom": {"Si112": 1.5}}, {"atom": "Si112", "bonds_angstrom": {"H237": 1.5, "Si103": 2.319, "Si104": 2.343, "Si118": 2.353}, "bond_angles_degrees": [96.5, 97.4, 99.4, 114.3, 117.7, 122.5]}, {"atom": "Si93", "bonds_angstrom": {"Si100": 2.36, "Si90": 2.37, "Si85": 2.375, "Si103": 2.376}, "bond_angles_degrees": [107.5, 108.5, 108.8, 110.5, 110.7, 110.8]}, {"atom": "Si103", "bonds_angstrom": {"Si112": 2.319, "Si91": 2.36, "Si93": 2.376, "Si117": 2.382}, "bond_angles_degrees": [98.8, 101.8, 108.4, 109.8, 116.5, 119.5]}], "end": [{"atom": "H237", "bonds_angstrom": {"Si103": 1.611, "Si93": 1.628}, "bond_angles_degrees": [151.8]}, {"atom": "Si112", "bonds_angstrom": {"Si103": 2.271, "Si104": 2.317, "Si118": 2.344}, "bond_angles_degrees": [118.1, 118.6, 121.2]}, {"atom": "Si93", "bonds_angstrom": {"H237": 1.628, "Si100": 2.325, "Si85": 2.351, "Si90": 2.36}, "bond_angles_degrees": [89.7, 106.6, 109.0, 113.6, 114.8, 118.6]}, {"atom": "Si103", "bonds_angstrom": {"H237": 1.611, "Si112": 2.271, "Si91": 2.348, "Si117": 2.387}, "bond_angles_degrees": [93.1, 95.9, 107.3, 108.0, 119.1, 127.0]}]}, "near_atoms_in_HSE06_angstrom": {"start": {"H237": [1.05, 0.77, 1.26], "Si103": [-0.85, -1.15, 0.06], "Si93": [-0.85, 0.79, -1.31], "Si112": [1.07, -0.73, 1.27], "Si100": [-0.93, 2.7, 0.08], "Si85": [1.08, 0.84, -2.69], "Si104": [3.06, -1.02, 0.07], "Si117": [-2.54, -0.96, 1.73], "Si97": [3.0, 0.89, -1.31], "O213": [-1.98, 0.19, 2.79], "Si91": [-0.82, -3.05, -1.35], "Si109": [1.04, 3.45, 1.31], "Si118": [1.17, -0.97, 3.61], "Si90": [-2.77, 0.84, -2.7], "O222": [1.31, 2.79, 2.79], "Si105": [2.94, 2.89, -0.01], "N134": [0.37, 0.57, 4.19], "O187": [-2.75, -2.24, 2.69], "Si108": [-4.6, -0.93, 0.31], "Si92": [-0.88, 4.52, -1.5], "Si88": [-2.77, -2.97, -2.67], "N139": [2.89, -1.02, 3.86], "Si180": [1.25, 2.12, 4.28], "N129": [0.52, -2.48, 4.3], "Si81": [-2.76, -1.08, -4.07], "Si73": [1.1, 2.74, -4.11], "Si101": [-0.79, -5.11, -0.22], "Si79": [-2.78, 2.72, -4.13]}, "top, those over 0.1 Å from the start": {"H237": [0.0, 0.0, 0.0], "Si103": [-0.89, -1.34, 0.14], "Si93": [-0.82, 0.91, -1.36], "Si112": [1.1, -1.17, 1.32], "Si91": [-0.81, -3.09, -1.44]}, "end, those over 0.1 Å from the start": {"H237": [-1.17, -0.32, -0.77], "Si103": [-0.82, -1.5, 0.27], "Si93": [-0.84, 1.09, -1.51], "Si112": [1.13, -0.96, 1.31], "Si91": [-0.82, -3.15, -1.39], "Si90": [-2.83, 0.89, -2.77], "O187": [-2.86, -2.24, 2.78]}}, "other_routes_in_r²SCAN": ["Its top lies 0.01 eV over the given one's.", "Its top lies 0.11 eV over the given one's."], "run_times": ["r²SCAN relaxation in our DFT code (236 atoms): 60 s on 16 vCPUs (AMD EPYC).", "r²SCAN single point with a search for lower states in our DFT code, 4 runs (236 atoms): 93 to 419 s each on 16 vCPUs (AMD EPYC, Intel Xeon).", "sketches of the reaction's routes from a model of springs: 3 s on 2 vCPUs (AMD EPYC).", "searches for saddles and their ends with a learned potential, and not DFT (236 atoms): 36 s on one shared H100.", "r²SCAN single point in our DFT code, 4 runs (236 atoms): 49 to 137 s each on 16 vCPUs (AMD EPYC, Intel Xeon).", "r²SCAN relaxation of a reaction's end in our DFT code, 8 runs (236 atoms): 89 to 238 s each on 16 vCPUs (AMD EPYC, Intel Xeon).", "r²SCAN elastic band in our DFT code, 3 runs (236 atoms): 1,052 to 1,644 s each on 16 vCPUs (AMD EPYC, Intel Xeon).", "HSE06 relaxation in our DFT code (236 atoms): 245 s on 16 vCPUs (AMD EPYC).", "HSE06 single point with a search for lower states in our DFT code (236 atoms): 29 s on one H200.", "HSE06 relaxation of a reaction's end in our DFT code, 2 runs (236 atoms): 690 to 972 s each on 16 vCPUs (AMD EPYC, Intel Xeon).", "HSE06 elastic band in our DFT code (236 atoms): 4,471 s on 32 vCPUs (Intel Xeon).", "HSE06 single point with a search for lower states in our DFT code, 3 runs (236 atoms): 883 to 2,665 s each on 32 vCPUs (AMD EPYC 9755, Intel Xeon).", "HISS single point with a search for lower states in our DFT code, 3 runs (236 atoms): 511 to 1,191 s each on 32 vCPUs (AMD EPYC, AMD EPYC 9755).", "HISS single point with a search for lower states in our DFT code (236 atoms): 48 s on one H200.", "r²SCAN displacements of hydrogen in our DFT code, 3 runs (236 atoms): 225 to 379 s each on 16 vCPUs (AMD EPYC, Intel Xeon)."]}